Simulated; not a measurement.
{"formula": "ScZrGa6", "space_group": "P4/mmm", "property": "optical response and colour of a metal", "method": {"name": "r²SCAN", "program": "dft", "known_error": "In our tests on 21 metals, its reflectance near 633 nm missed the measured one by 4 percentage points in the median, but by 19 to 28 in copper, TiN and AuAl₂, and in an earlier test by 38 in VN."}, "notes": ["The spectrum is that of independent particles, without local fields or spin–orbit coupling. The free electrons' damping isn't calculated, but taken as 0.1 eV. The transitions between bands are smeared by 0.1 eV, and their lifetimes, which would smooth peaks and dips, are left out.", "A reflectance is a flat surface's at normal incidence, and the colour is that of its mirror reflection in daylight. They and ε are means over polarisations. The film is free-standing and has that mean ε, and the sunlight is AM1.5G. The sphere is far smaller than the wavelength, and a value for a range is a mean over photon energy. The dip is the lowest clear local minimum from 390 to 750 nm, and its place is only rough.", "The lowest plasmon is taken as the first energy at which ε₁ rises through zero with an ε₂ under 2, or under 5 if that zero is sharp. The strongest peak of energy loss can lie far higher. Over 8 eV ε₁ often grazes zero, so the plasmon can be many eV wide, and another zero could have counted. Its energy hasn't been tested against measurement."], "values": {"unscreened_plasma_energy_of_free_electrons_eV": 5.98, "least_unscreened_plasma_energy_over_polarisations_eV": 5.82, "polarisation_of_plasmon_and_onset": "none, as they are those of the mean ε", "lowest_plasmon_eV": 14.9, "interband_onset_eV": null, "reflectance_percent": {"450 nm": 65, "550 nm": 63, "633 nm": 60, "650 nm": 59}, "permittivity_at_633_nm": {"ε1": -1.3, "ε2": 28}, "dip_in_reflectance": {"wavelength_nm": 660, "reflectance_percent": 59}, "interband_ε2": {"0.5 eV": 117, "0.75 eV": 44, "1 eV": 26, "1.25 eV": 22, "1.5 eV": 22, "2 eV": 28, "3 eV": 16, "5 eV": 12}, "plasmonic_quality_−ε1/ε2_at_633_nm": 0.04, "colour_CIELAB": {"L*": 83, "a*": -1, "b*": -2, "C*": 2}, "sunlight_absorbed_by_an_opaque_piece_percent": 32, "daylight_through_a_10_nm_film_percent": 15, "width_of_hyperbolic_range_eV": 0.0, "absorption_of_a_small_sphere_in_water_um2_per_um3": {"400 to 700 nm": 11, "700 to 1350 nm": 4.7}, "mean_interband_ε2_from_800_to_2500_nm": 37}, "structure": {"cell": {"a": 5.778, "c": 4.067}, "sites": [["Sc", "1a", 0, 0, 0], ["Zr", "1c", 0.5, 0.5, 0], ["Ga", "2f", 0, 0.5, 0], ["Ga", "4k", 0.2476, 0.2476, 0.5]], "relaxed_in": "r²SCAN", "starting_structure": "a calculated one from the Alexandria database"}, "ground_state": {"method": "r²SCAN", "program": "dft", "energy_above_hull_meV_per_atom": 11, "magnetic_order": "none"}, "notes_on_the_results": {"notes": ["The free electrons' plasma energy is 5.98 eV (5.8 across c and 6.3 along c). With the transitions between bands, the lowest plasmon lies at 14.90 eV, where the mean ε₁ rises through zero and ε₂, with the free electrons' part, is 0.14.", "Up to 8 eV, the mean ε₂ of the transitions between bands has a local peak of 28 at 2.1 eV. It is already over 1 at 0.3 eV, the lowest energy that is looked at, so no onset is given. A clear window, in which it stays under 1 just above the plasmon, is looked for only where the plasmon lies under 5 eV.", "The absorption of a small sphere of it in water has no strong, clear peak between 0.5 and 5 eV, but rises to 45 μm² per μm³ by 5 eV. The sphere's plasmon needs ε₁ near −3.5 and a small ε₂."]}, "run_times": {"this_property": ["r²SCAN single point with independent-particle optics (8 atoms, 432 k-points, 103 bands, k·p interpolation between the k-points): 81 s on 4 vCPUs (AMD EPYC)."]}}